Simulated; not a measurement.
{"step": "PH2* → PH* + H*", "face": "Rh(211)", "about": "Part of a network of reactions for the thermal atomic layer deposition of Rh on itself. The slab was cut from the crystal at rev-vdW-DF2's lattice (a = 3.811 Å), and is 8.4 Å thick, with its lowest 50% of atoms held. It has (111) terraces three atoms wide, between (100) steps. In rev-vdW-DF2's tests of this slab with Cl, CO and an adatom, a finer k-mesh than the energies' moved an energy of adsorption by up to 0.02 eV (1.3%), a wider cell (where the site was the same) by 0.006 eV (0.4%), and more held layers by 0.03 eV (1.7%), where the percentages are of those energies' mean size. The clean slab has no moment in rev-vdW-DF2, but r²SCAN+rVV10 has a magnetic state that is 2 meV an atom lower, which isn't used.", "method": "Plane-wave PAW DFT in our DFT code. rev-vdW-DF2 made the structures and vibrations, from starts that learned potentials proposed, and r²SCAN+rVV10, optB88-vdW and RPBE are single points on those structures. optB88-vdW is close kin to rev-vdW-DF2, so their agreement shows little, and RPBE has no dispersion, so it binds large fragments too weakly. A star marks what is adsorbed. Each fragment is alone in its cell on a clean face, where a film that grows is crowded and rough. Energies are electronic, with no zero-point energy unless they say so. The slab is Rh72, with its lowest 36 atoms held, in a cell of 1.07 nm² by 25 Å, with a dipole correction. Its k-mesh is 2×2 shifted for structures and 3×3 for energies, which are extrapolated from a Gaussian smearing of 0.2 eV. Each energy had a search for lower electronic states. rev-vdW-DF2's also tested for a magnet, and the other methods have spin only where it found one. Wavenumbers are with the slab held still, so by the reduced mass the stretch of a bond to one of its atoms is too low, by up to about half where that atom is much the lighter. Reactants and products are each at their lowest found, and apart, from runs that aren't among those timed here. Atoms count as bonded within 1.22 times the sum of their covalent radii plus 0.1 Å, and hollows of different stacking aren't told apart.", "search": "The learned potential PET-MAD began 18 scans and 40 guesses with the bonds half made, and refined the lowest, which it also tried at 24 other places. Another learned potential climbed from 32 copies of the lowest tops. DFT tried 1 of the lowest paths, and a lower one may exist. Moves between sites and conformers are taken to be faster than the step. One calculator jumped between all these structures, which is the likely cause of any warning on its trajectory's energy.", "known_errors": ["Against 15 barriers of small molecules on Ru, Rh, Ir and NiAl, derived from measurements (three are those of functionals that match molecular beams, one of them RPBE), the mean absolute error was 0.41 eV (46% of the mean size) in rev-vdW-DF2, 0.50 (55%) in r²SCAN+rVV10, 0.35 (39%) in optB88-vdW and 0.16 (18%) in RPBE. On average rev-vdW-DF2 put the 7 from the gas 0.56 eV (77%) too low, the 5 splittings on the surface 0.29 eV (31%) too low and the 3 recombinations 0.28 eV (22%) too high. In rev-vdW-DF2, 29 differences between them of over 0.2 eV (0.87 on average) were 58% off, and 86% had the right sign. So rev-vdW-DF2 missed our pass mark (0.2 eV and 25%, with differences under 50% off and 85% right in sign). RPBE met it. Trends between faces are barely tested. No measured case had a halogen, a precursor or a large ligand, or was on Mo or a silicide.", "A random 162 steps were searched again on PET-MAD alone, about three times as hard and from another seed. In rev-vdW-DF2 its top was over 0.1 eV lower (about 14% of a typical barrier) in 24, and that much higher in 11. Only 10 of the lower ones were converged saddles that lead to the products, and those were at most 0.5 eV lower.", "As a test of the program alone, VASP made r²SCAN+rVV10 single points on the same structures for 1099 steps of smaller fragments without spin. Its barriers differed from our DFT code's by a mean 0.004 eV (0.6% of their mean size), and by at most 0.03."], "outcome": "On the lowest proposed path DFT found no saddle, and its start relaxed straight to the products. The top is no stationary point: DFT relaxed it with its reacting coordinates held where PET-MAD's path was highest, and with springs on any other bond within the adsorbate that was about to part.", "top_above_the_reactants_eV": {"rev-vdW-DF2": 0.08, "r²SCAN+rVV10": -0.15, "optB88-vdW": 0.29, "RPBE": 0.4, "range": "0.55 eV, 239% of their mean size (0.44 eV without RPBE)"}, "reaction_energy_eV": {"rev-vdW-DF2": -1.4, "r²SCAN+rVV10": -1.63, "optB88-vdW": -1.21, "RPBE": -1.12, "range": "0.51 eV, 38% of their mean size (0.42 eV without RPBE)", "signs": "agree"}, "rates": {"about": "By transition-state theory, at kT/h over the highest in free energy of the top and the two sides, with no tunnelling, diffusion or count of equivalent paths. Where two fragments meet, a constant is per site, and is to be multiplied by both coverages. The adsorbate's atoms vibrate harmonically on a rigid slab, with imaginary modes and those under 50 cm⁻¹ raised to that, which understates the entropy of what is loosely bound.", "°C": [200, 300, 400], "forward": {"rev-vdW-DF2_zero_point_change_to_the_top_eV": -0.04, "rev-vdW-DF2_prefactor_over_the_top_at_300_°C_per_s": "1.5e+12", "log10_rate_constant_per_s": {"rev-vdW-DF2": [11.8, 11.9, 11.9], "r²SCAN+rVV10": [13.0, 13.1, 13.1], "optB88-vdW": [9.5, 10.0, 10.3], "RPBE": [8.3, 9.0, 9.5], "range": [4.7, 4.1, 3.6], "range_without_RPBE": [3.5, 3.1, 2.8]}}, "backward": {"rev-vdW-DF2_zero_point_change_to_the_top_eV": 0.02, "rev-vdW-DF2_prefactor_over_the_top_at_300_°C_per_s": "5.4e+12", "log10_rate_constant_per_s": {"rev-vdW-DF2": [-3.2, -0.4, 1.5], "r²SCAN+rVV10": [-4.5, -1.3, 1.0], "optB88-vdW": [-3.4, -0.6, 1.4], "RPBE": [-3.7, -0.8, 1.2], "range": [1.3, 0.9, 0.5], "range_without_RPBE": [1.3, 0.9, 0.5]}}}, "in_rev-vdW-DF2": {"apart": {"PH2*": "P to 2 Rh", "H*": "H to 2 Rh", "PH*": "P to 5 Rh"}, "along_the_path": {"top": {"eV_against_the_top_on_the_structures_mesh": 0.0, "parting_P1–H2_Å": 2.0, "bonded": "P to 4 Rh; H to 3 Rh"}, "after": {"eV_against_the_top_on_the_structures_mesh": -1.32, "parting_P1–H2_Å": 3.38, "bonded": "P to 5 Rh; H to 3 Rh"}}, "at_the_top": {"bonds_to_the_slab_Å": {"P1–Rh(s)": [2.25, 2.25, 2.4, 2.4], "H2–Rh(s)": [1.65, 1.73, 1.73]}, "own_bonds_Å": {"P1–H3": 1.43}, "bader_charge_e": 0.05, "bader_charges_e": {"P1": 0.57, "H2": -0.12, "H3": -0.41}, "work_function_eV": {"clean": 5.15, "with_it": 5.05}, "d_band_centre_of_the_bonded_atoms_when_clean_eV": -1.76, "largest_move_of_a_slab_atom_Å": 0.3, "wavenumbers_cm-1": "458i 265 266 327 562 572 1105 1716 2251", "structure_Å": "P1 0.00 0.00 0.53; H2 0.95 1.16 -0.80; H3 0.57 0.70 1.64; Rh(s) -0.69 1.39 -1.30; Rh(s) 1.50 -0.40 -1.30; Rh(s) -2.16 -0.44 0.06; Rh(s) 0.00 -2.20 0.06; Rh(s) 1.98 2.43 -0.62"}}, "notes": ["In r²SCAN+rVV10 the top lies below the reactants or the products, so the barrier is only the rise to the higher of those."], "run_times": ["a search for a fragment's poses with the learned potential PET-MAD (75 atoms): 292 s on 16 vCPUs (Intel Xeon).", "a search for a step's saddles with the learned potential PET-MAD (75 atoms): 1,090 s on 16 vCPUs (Intel Xeon).", "rev-vdW-DF2 search for a saddle and its ends in our DFT code, with the learned potential PET-MAD choosing the steps (75 atoms): 1,024 s on 16 vCPUs (AMD EPYC).", "rev-vdW-DF2 relaxation of a slab in our DFT code (72 atoms): 34 s on 16 vCPUs (AMD EPYC).", "rev-vdW-DF2 single point on a slab in our DFT code, with a search for lower electronic states, 3 runs (72 to 75 atoms): 25 to 363 s each on 16 vCPUs (AMD EPYC).", "r²SCAN+rVV10 single point on a slab in our DFT code, with a search for lower electronic states, 2 runs (72 to 75 atoms): 122 to 254 s each on 16 vCPUs (AMD EPYC, Intel Xeon).", "optB88-vdW single point on a slab in our DFT code, with a search for lower electronic states, 2 runs (72 to 75 atoms): 38 to 168 s each on 16 vCPUs (AMD EPYC, Intel Xeon).", "RPBE single point on a slab in our DFT code, with a search for lower electronic states, 2 runs (72 to 75 atoms): 29 to 41 s each on 16 vCPUs (AMD EPYC).", "searches for saddles and their ends with a learned potential, and not DFT (75 atoms): 31 s on one shared H100.", "rev-vdW-DF2 force constants of an adsorbate by finite differences in our DFT code (75 atoms): 332 s on 16 vCPUs (AMD EPYC)."]}